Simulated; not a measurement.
{"formula": "Sc2VC3", "space_group": "Pbam", "property": "electric field gradients and quadrupole couplings", "method": {"name": "r²SCAN", "program": "dft", "known_error": "In our tests on 74 crystals, 83 quadrupole couplings of various elements lay typically 10% from the measured ones, and within 25% four times in five, though small ones can be far off."}, "notes": ["The gradients are for atoms at rest. Vzz is the tensor's principal value of largest size. A coupling is the size of eQVzz/h, for the isotope's tabulated quadrupole moment Q (Stone, IAEA, INDC(NDS)-0833, 2021). A site's number counts its element's sites in the structure's order."], "structure": {"cell": {"a": 5.816, "b": 14.299, "c": 3.29}, "sites": [["Sc", "2a", 0, 0, 0], ["Sc", "2d", 0, 0.5, 0.5], ["Sc", "4g", 0.1261, 0.3144, 0], ["V", "4h", 0.1958, 0.1541, 0.5], ["C", "4g", 0.18, 0.5905, 0], ["C", "4h", 0.1108, 0.7787, 0.5], ["C", "4h", 0.1398, 0.8837, 0.5]], "relaxed_in": "r²SCAN", "starting_structure": "a guess, made by putting other elements into another crystal's structure, and relaxing or resizing it with learned potentials"}, "values": {"sites": {"Sc1": {"Vzz_1e21_V_per_m2": -5.47, "asymmetry": 0.38, "isotope": "45Sc", "quadrupole_coupling_size_MHz": 29.1, "highest_NQR_line_MHz": 6.15}, "Sc2": {"Vzz_1e21_V_per_m2": 6.33, "asymmetry": 0.16, "isotope": "45Sc", "quadrupole_coupling_size_MHz": 33.7, "highest_NQR_line_MHz": 7.2}, "Sc3": {"Vzz_1e21_V_per_m2": -2.55, "asymmetry": 0.47, "isotope": "45Sc", "quadrupole_coupling_size_MHz": 13.6, "highest_NQR_line_MHz": 2.84}, "V": {"Vzz_1e21_V_per_m2": 4.49, "asymmetry": 0.63, "Vzz_axis": "along c", "isotope": "51V", "quadrupole_coupling_size_MHz": 5.65, "highest_NQR_line_MHz": 1.16}, "C1": {"Vzz_1e21_V_per_m2": -0.48, "asymmetry": 0.67}, "C2": {"Vzz_1e21_V_per_m2": -1.43, "asymmetry": 0.44}, "C3": {"Vzz_1e21_V_per_m2": -1.21, "asymmetry": 0.06}}}, "ground_state": {"method": "r²SCAN", "program": "dft", "energy_above_hull_meV_per_atom": 3, "magnetic_order": "none"}, "notes_on_the_results": {"notes": ["By Löwdin's projections, V's d orbitals hold 3.77 electrons, and dxy + dx²−y² − (dxz + dyz)/2 − dz² is +0.10, with z along the axis of Vzz. These counts move charge from anions to cations, so they compare only between sites with like neighbours, and to about 0.03 electron. A positive imbalance makes Vzz more positive, but uneven p orbitals, which aren't counted, often outweigh it.", "At Sc1, Sc2, Sc3, C1, C2 and C3, a coarser mesh of k-points may change the gradient by up to a quarter, or by 0.04 × 10²¹ V/m² where it is small."]}, "run_times": {"this_property": ["r²SCAN single point with electric field gradients, 2 runs (24 atoms): 13 s (336 k-points) and 21 s (672 k-points) on 16 vCPUs (AMD EPYC).", "r²SCAN single point (24 atoms, 336 k-points): 24 s on 16 vCPUs (AMD EPYC).", "Together these used 15 vCPU-minutes."]}}